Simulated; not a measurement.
{"formula": "V4FeNi15", "space_group": "P4/mmm", "property": "Bader charges", "method": {"name": "r²SCAN, with Bader's analysis of the density", "program": "our DFT code", "known_error": "In our tests on over 100 crystals, our DFT code's and VASP's mean charges of an element differed by 0.01 e in the median, and by about 0.3 e at most, in perchlorates, where our DFT code's match a calculation with all the electrons."}, "notes": ["Sites are numbered by element in the order of the structure's list, and are given only where an element's atoms differ by 0.05 e or more.", "A Bader charge is not an oxidation state: in a salt it's usually smaller, and in an alloy it also counts how the atoms share the space.", "Our own script averages the atoms' charges, and gives any maximum of the density on a bond between two like atoms of a non-metal or metalloid to those atoms.", "Electrons between the atoms, as in an electride, count as an atom's unless the density has a maximum there.", "The remaining notes are on the crystal's structure and ground state.", "r²SCAN puts the magnetic metals Cr, Fe and Co too low in energy beside many of their compounds, so one that has been made can seem unstable, most of all where that element is among its competing phases.", "r²SCAN can give a metal moments that are too large, or that the real one lacks, and can choose the wrong order."], "structure": {"cell": {"a": 3.519, "c": 17.66}, "sites": [["V", "2g", 0, 0, 0.1978], ["V", "2g", 0, 0, 0.4001], ["Fe", "1a", 0, 0, 0], ["Ni", "1c", 0.5, 0.5, 0], ["Ni", "2e", 0, 0.5, 0.5], ["Ni", "2h", 0.5, 0.5, 0.2001], ["Ni", "2h", 0.5, 0.5, 0.3993], ["Ni", "4i", 0, 0.5, 0.1001], ["Ni", "4i", 0, 0.5, 0.2991]], "relaxed_in": "r²SCAN", "starting_structure": "a calculated one from the Alexandria database"}, "values": {"mean_charges_e": {"V": 1.15, "Fe": 0.55, "Ni": -0.34}, "charges_of_unlike_sites_e": {"Ni1": -0.18, "Ni2": -0.38, "Ni3": -0.38, "Ni4": -0.39, "Ni5": -0.29, "Ni6": -0.37}, "mean_basin_volumes_Å3": {"V": 9.1, "Fe": 10.2, "Ni": 11.5}}, "ground_state": {"method": "r²SCAN", "program": "our DFT code", "energy_above_hull_meV_per_atom": 55, "magnetic_order": "ferromagnetic"}, "run_times": {"this_property": ["Our DFT code, r²SCAN single point with Bader charges (20 atoms, 968 k-points, spin-polarised): 3.8 min on 16 vCPUs (Intel Xeon)."]}}